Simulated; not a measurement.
{"material": "CuPd(110) on N-ended TaN(11−21) (ε-TaN structure)", "family": "metal films on conducting carbides and nitrides", "design": {"metal": "CuPd(110)", "substrate": "epsilon-TaN(11-21):N"}, "interface": "CuPd(110) on N-ended TaN(11−21) (ε-TaN structure)", "metal_structure": "caesium chloride", "model": "A clean film on a clean face, at 0 K. It is strained to a common cell with at least six of its atoms to a layer, and never to a smaller one or a multiple of that, even where the two lattices match, so it usually meets the face at many different sites. The work of adhesion is the work to part them, or twice the metal's surface energy if that is less. The contact angle follows from it by the Young–Dupré equation.", "method": "r²SCAN+rVV10 with PAW at 450 eV, in the DFT code. The learned potential PET-MAD searched for the face's reconstruction and the film's placing, and DFT relaxed the lowest that it found, with the ceramic's lower half held and the film's outer layers rigid. There is no dipole correction. Each material's crystal and surface energy, and an insulator's band edges, were calculated once beforehand, and aren't among this design's timed runs.", "check_against_measurements": {"summary": "The work of adhesion was compared with published wetting, mostly read at second hand (Samsonov 1980, Xiao 1996, Nicholas 1998, Frage 2002, and others). Nearly all is of liquid drops, whose works were divided by 0.78, the median ratio of the liquids' measured tensions to the calculated surface energies. Only six pairs on these crystals were scored, too few for a verdict. Changes between Ag, Cu, Co and Ni on TiN were 0.89 J/m² off, against 1.68 for predicting none. The one change of substrate was 2.7 J/m² off, against a single doubtful angle for Co on ZrN, so the least change is supported only for a change of metal. On TiN and TiC, Ag, Cu, Co and Sn came out 0.5 to 1.2 J/m² too high. Pairs that reacted in the laboratory or were disputed were left out, though some are allowed here, such as Co on TiC. The angle was not scored, and the height is unchecked. Those six are all on the rock salt structure. Two that were found later, Cu on Mo₂C and Ag on Ti₂SnC, were missed by 0.1 and 0.2 J/m². The second was calculated to wet fully, so its value is just twice silver's surface energy. The other structures are unchecked, as are films of Sb, Bi and compounds.", "properties": {"work of adhesion": {"bar": "missed, with an error in a change of 1.30 J/m² where at most 0.45 was allowed, on 4 independent changes where 8 were needed", "least_change_taken_as_resolved": "1.5 J/m²"}}}, "known_limit": "The work to part is the strained film's, while the metal's surface energy is the unstrained one. The contact angle, the cap on the work of adhesion and any interface energy therefore mix the two, and may be biased where the strain changes the film's area by over 5%, as it does in this cell. The size of that bias wasn't calculated.", "warnings": ["This face's ending names its highest atoms, or an ionic crystal's highest cation, which needn't make up its whole outer plane.", "The film is perfectly ordered, and none of its elements is let gather at a face. Its contact angle is only formal."], "work_of_adhesion_J_per_m2": 2.82, "work_to_part_J_per_m2": 2.82, "work_to_part_before_sides_relax_J_per_m2": 3.33, "work_to_part_by_PET_MAD_J_per_m2": 2.23, "given_back_as_sides_relax_J_per_m2": {"film": 0.19, "ceramic": 0.32}, "contact_angle_degrees": 64, "metal_surface_energy_J_per_m2": 1.95, "ceramic_surface_energy_mean_of_both_faces_J_per_m2": 3.29, "first_layer_above_highest_ceramic_atom_angstrom": 1.6, "first_layer_to_nearest_ceramic_atom": {"Cu–Ta": {"least_angstrom": 2.59, "mean_angstrom": 2.75, "film_atoms": 8, "film_atoms_near_the_least": 7, "near_means_within_angstrom": 0.35}, "Cu–N": {"least_angstrom": 1.92, "mean_angstrom": 2.53, "film_atoms": 8, "film_atoms_near_the_least": 4, "near_means_within_angstrom": 0.35}, "Pd–Ta": {"least_angstrom": 2.49, "mean_angstrom": 2.78, "film_atoms": 8, "film_atoms_near_the_least": 6, "near_means_within_angstrom": 0.35}, "Pd–N": {"least_angstrom": 2.05, "mean_angstrom": 2.63, "film_atoms": 8, "film_atoms_near_the_least": 4, "near_means_within_angstrom": 0.35}}, "in_the_top_angstrom_of_a_cell_of_the_bare_face": "2 N and 1 Ta", "area_angstrom2": 105.0, "film_principal_strains": [0.0557, -0.0006], "angle_as_laid_between_film_shortest_in_plane_bond_and_face_shortest_repeat_degrees": 24.8, "k_mesh": [4, 2, 1], "crystals": ["TaN is indexed in P-62m, with a = 5.189 Å, c = 2.904 Å, as DFT relaxed it. It started from the Crystallography Open Database's entry 2106407, which PET-MAD relaxed first.", "CuPd is indexed in Pm-3m, with a = 2.966 Å, as DFT relaxed it. It started from the Crystallography Open Database's entry 9008813, which PET-MAD relaxed first."], "structure_relaxed_by_PET_MAD": {"cell_angstrom": [[5.946, 0.0, 0.0], [2.537, 17.658, 0.0], [0.0, 0.0, 27.503]], "elements": ["Ta", "Ta", "Ta", "N", "N", "N", "N", "N", "N", "N", "N", "N", "Ta", "Ta", "Ta", "Ta", "Ta", "Ta", "Ta", "Ta", "Ta", "N", "N", "N", "N", "N", "N", "N", "N", "N", "Ta", "Ta", "Ta", "Ta", "Ta", "Ta", "Ta", "Ta", "Ta", "N", "N", "N", "N", "N", "N", "N", "N", "N", "Ta", "Ta", "Ta", "Ta", "Ta", "Ta", "Ta", "Ta", "Ta", "N", "N", "N", "N", "N", "N", "N", "N", "N", "Ta", "Ta", "Ta", "Ta", "Ta", "Ta", "Ta", "Ta", "Ta", "N", "N", "N", "N", "N", "N", "N", "N", "N", "Ta", "Ta", "Ta", "Ta", "Ta", "Ta", "Pd", "Pd", "Pd", "Pd", "Pd", "Pd", "Pd", "Pd", "Cu", "Cu", "Cu", "Cu", "Cu", "Cu", "Cu", "Cu", "Pd", "Pd", "Pd", "Pd", "Pd", "Pd", "Pd", "Pd", "Cu", "Cu", "Cu", "Cu", "Cu", "Cu", "Cu", "Cu", "Pd", "Pd", "Pd", "Pd", "Pd", "Pd", "Pd", "Pd", "Cu", "Cu", "Cu", "Cu", "Cu", "Cu", "Cu", "Cu", "Pd", "Pd", "Pd", "Pd", "Pd", "Pd", "Pd", "Pd", "Cu", "Cu", "Cu", "Cu", "Cu", "Cu", "Cu", "Cu"], "positions_angstrom": [[6.681, 13.175, 13.671], [4.968, 1.389, 13.691], [5.863, 7.237, 13.748], [3.793, 16.044, 13.63], [2.044, 4.224, 13.678], [2.873, 10.133, 13.609], [6.292, 15.038, 14.061], [4.46, 3.228, 13.893], [5.285, 9.058, 13.809], [6.232, 17.611, 13.209], [4.533, 5.875, 13.197], [5.353, 11.735, 13.256], [7.766, 16.037, 13.084], [6.018, 4.268, 13.098], [6.85, 10.168, 13.112], [3.345, 12.052, 13.146], [1.692, 0.313, 13.169], [2.514, 6.143, 13.135], [4.818, 15.024, 12.246], [3.093, 3.263, 12.224], [3.919, 9.155, 12.206], [7.571, 11.837, 11.805], [5.915, 0.068, 11.809], [6.753, 5.933, 11.804], [6.572, 15.674, 11.335], [4.87, 3.895, 11.323], [5.716, 9.782, 11.322], [3.929, 13.36, 11.452], [2.243, 1.578, 11.447], [3.084, 7.464, 11.445], [7.813, 13.887, 11.137], [6.126, 2.104, 11.131], [6.967, 7.984, 11.137], [5.514, 11.921, 11.134], [3.841, 0.149, 11.12], [4.684, 6.033, 11.118], [3.398, 16.673, 10.236], [1.705, 4.897, 10.237], [2.54, 10.791, 10.238], [6.176, 13.459, 9.768], [4.484, 1.687, 9.768], [5.33, 7.573, 9.768], [5.161, 17.325, 9.424], [3.47, 5.553, 9.424], [4.315, 11.439, 9.424], [2.493, 15.014, 9.424], [0.802, 3.241, 9.424], [1.648, 9.128, 9.424], [4.092, 13.577, 9.216], [2.4, 1.805, 9.216], [3.246, 7.691, 9.216], [6.356, 15.539, 9.216], [4.664, 3.767, 9.216], [5.51, 9.653, 9.216], [7.059, 12.441, 8.24], [5.368, 0.669, 8.24], [6.214, 6.555, 8.24], [4.784, 15.069, 7.776], [3.093, 3.297, 7.776], [3.938, 9.183, 7.776], [2.9, 13.083, 7.514], [1.209, 1.311, 7.514], [2.055, 7.197, 7.514], [7.015, 16.646, 7.514], [5.324, 4.874, 7.514], [6.17, 10.76, 7.514], [2.683, 15.224, 7.27], [0.992, 3.452, 7.27], [1.837, 9.338, 7.27], [4.927, 17.165, 7.268], [3.236, 5.393, 7.268], [4.081, 11.279, 7.268], [5.708, 14.0, 6.273], [4.017, 2.227, 6.273], [4.863, 8.114, 6.273], [3.295, 16.781, 5.946], [1.604, 5.009, 5.946], [2.45, 10.895, 5.946], [7.468, 14.719, 5.5], [5.776, 2.947, 5.5], [6.622, 8.833, 5.5], [4.743, 12.358, 5.503], [3.052, 0.586, 5.503], [3.898, 6.472, 5.503], [2.627, 12.909, 5.502], [0.936, 1.137, 5.502], [1.782, 7.023, 5.502], [7.224, 16.893, 5.502], [5.533, 5.121, 5.502], [6.379, 11.007, 5.502], [11.642, 13.967, 15.944], [8.802, 13.59, 15.432], [8.701, 18.291, 15.767], [8.544, 22.946, 15.777], [8.411, 27.0, 15.778], [11.536, 18.37, 15.724], [11.36, 22.666, 15.702], [11.376, 27.263, 15.658], [7.194, 11.598, 15.76], [10.486, 11.616, 15.687], [9.964, 16.006, 15.582], [9.969, 20.472, 15.188], [10.202, 24.962, 15.625], [7.197, 16.067, 15.733], [13.063, 20.671, 15.804], [12.731, 24.886, 15.842], [5.801, 11.987, 17.872], [8.811, 11.909, 17.773], [8.649, 16.396, 17.813], [8.625, 20.774, 17.783], [8.465, 25.128, 17.812], [11.587, 16.33, 17.777], [11.485, 20.732, 17.782], [11.379, 25.255, 17.874], [7.351, 14.165, 17.8], [10.04, 14.2, 17.809], [10.117, 18.579, 17.861], [10.031, 23.011, 17.858], [9.856, 27.427, 17.808], [7.116, 18.606, 17.812], [12.89, 22.96, 17.79], [12.865, 27.41, 17.808], [11.689, 13.991, 19.905], [8.716, 13.991, 19.905], [8.606, 18.406, 19.905], [8.497, 22.82, 19.905], [8.388, 27.235, 19.905], [11.58, 18.406, 19.905], [11.47, 22.82, 19.905], [11.361, 27.235, 19.905], [7.283, 11.784, 19.905], [10.257, 11.784, 19.905], [10.148, 16.198, 19.905], [10.038, 20.613, 19.905], [9.929, 25.027, 19.905], [7.174, 16.198, 19.905], [13.012, 20.613, 19.905], [12.902, 25.027, 19.905], [5.797, 11.784, 22.002], [8.77, 11.784, 22.002], [8.661, 16.198, 22.002], [8.552, 20.613, 22.002], [8.443, 25.027, 22.002], [11.634, 16.198, 22.002], [11.525, 20.613, 22.002], [11.416, 25.027, 22.002], [7.229, 13.991, 22.003], [10.202, 13.991, 22.003], [10.093, 18.406, 22.003], [9.984, 22.82, 22.003], [9.875, 27.235, 22.003], [7.12, 18.406, 22.003], [12.957, 22.82, 22.003], [12.848, 27.235, 22.003]]}, "structure_relaxed_by_DFT": {"cell_angstrom": [[5.946, 0.0, 0.0], [2.537, 17.658, 0.0], [0.0, 0.0, 27.503]], "elements": ["Ta", "Ta", "Ta", "N", "N", "N", "N", "N", "N", "N", "N", "N", "Ta", "Ta", "Ta", "Ta", "Ta", "Ta", "Ta", "Ta", "Ta", "N", "N", "N", "N", "N", "N", "N", "N", "N", "Ta", "Ta", "Ta", "Ta", "Ta", "Ta", "Ta", "Ta", "Ta", "N", "N", "N", "N", "N", "N", "N", "N", "N", "Ta", "Ta", "Ta", "Ta", "Ta", "Ta", "Ta", "Ta", "Ta", "N", "N", "N", "N", "N", "N", "N", "N", "N", "Ta", "Ta", "Ta", "Ta", "Ta", "Ta", "Ta", "Ta", "Ta", "N", "N", "N", "N", "N", "N", "N", "N", "N", "Ta", "Ta", "Ta", "Ta", "Ta", "Ta", "Pd", "Pd", "Pd", "Pd", "Pd", "Pd", "Pd", "Pd", "Cu", "Cu", "Cu", "Cu", "Cu", "Cu", "Cu", "Cu", "Pd", "Pd", "Pd", "Pd", "Pd", "Pd", "Pd", "Pd", "Cu", "Cu", "Cu", "Cu", "Cu", "Cu", "Cu", "Cu", "Pd", "Pd", "Pd", "Pd", "Pd", "Pd", "Pd", "Pd", "Cu", "Cu", "Cu", "Cu", "Cu", "Cu", "Cu", "Cu", "Pd", "Pd", "Pd", "Pd", "Pd", "Pd", "Pd", "Pd", "Cu", "Cu", "Cu", "Cu", "Cu", "Cu", "Cu", "Cu"], "positions_angstrom": [[6.635, 13.159, 13.689], [4.825, 1.361, 13.763], [5.796, 7.244, 13.75], [3.819, 16.061, 13.592], [2.053, 4.232, 13.652], [2.938, 10.17, 13.58], [6.34, 15.073, 14.057], [4.479, 3.27, 13.877], [5.333, 9.118, 13.775], [6.192, 17.552, 13.15], [4.515, 5.85, 13.162], [5.356, 11.722, 13.193], [7.77, 16.018, 13.057], [6.02, 4.244, 13.082], [6.897, 10.166, 13.085], [3.331, 12.078, 13.178], [1.654, 0.323, 13.181], [2.482, 6.146, 13.193], [4.834, 15.023, 12.224], [3.096, 3.243, 12.211], [3.946, 9.152, 12.175], [7.6, 11.856, 11.808], [5.928, 0.078, 11.801], [6.771, 5.954, 11.821], [6.57, 15.677, 11.306], [4.861, 3.903, 11.307], [5.723, 9.791, 11.301], [3.932, 13.36, 11.415], [2.228, 1.579, 11.401], [3.079, 7.467, 11.403], [7.812, 13.881, 11.132], [6.112, 2.103, 11.138], [6.969, 7.983, 11.14], [5.532, 11.921, 11.126], [3.85, 0.152, 11.115], [4.688, 6.042, 11.124], [3.388, 16.677, 10.23], [1.689, 4.904, 10.237], [2.531, 10.799, 10.224], [6.176, 13.459, 9.768], [4.484, 1.687, 9.768], [5.33, 7.573, 9.768], [5.161, 17.325, 9.424], [3.47, 5.553, 9.424], [4.315, 11.439, 9.424], [2.493, 15.014, 9.424], [0.802, 3.241, 9.424], [1.648, 9.128, 9.424], [4.092, 13.577, 9.216], [2.4, 1.805, 9.216], [3.246, 7.691, 9.216], [6.356, 15.539, 9.216], [4.664, 3.767, 9.216], [5.51, 9.653, 9.216], [7.059, 12.441, 8.24], [5.368, 0.669, 8.24], [6.214, 6.555, 8.24], [4.784, 15.069, 7.776], [3.093, 3.297, 7.776], [3.938, 9.183, 7.776], [2.9, 13.083, 7.514], [1.209, 1.311, 7.514], [2.055, 7.197, 7.514], [7.015, 16.646, 7.514], [5.324, 4.874, 7.514], [6.17, 10.76, 7.514], [2.683, 15.224, 7.27], [0.992, 3.452, 7.27], [1.837, 9.338, 7.27], [4.927, 17.165, 7.268], [3.236, 5.393, 7.268], [4.081, 11.279, 7.268], [5.708, 14.0, 6.273], [4.017, 2.227, 6.273], [4.863, 8.114, 6.273], [3.295, 16.781, 5.946], [1.604, 5.009, 5.946], [2.45, 10.895, 5.946], [7.468, 14.719, 5.5], [5.776, 2.947, 5.5], [6.622, 8.833, 5.5], [4.743, 12.358, 5.503], [3.052, 0.586, 5.503], [3.898, 6.472, 5.503], [2.627, 12.909, 5.502], [0.936, 1.137, 5.502], [1.782, 7.023, 5.502], [7.224, 16.893, 5.502], [5.533, 5.121, 5.502], [6.379, 11.007, 5.502], [11.624, 13.966, 15.912], [8.82, 13.625, 15.438], [8.739, 18.298, 15.711], [8.571, 22.959, 15.736], [8.411, 27.017, 15.742], [11.562, 18.415, 15.726], [11.369, 22.69, 15.715], [11.407, 27.218, 15.614], [7.25, 11.601, 15.72], [10.458, 11.626, 15.684], [9.999, 16.026, 15.555], [10.039, 20.479, 15.122], [10.165, 24.975, 15.613], [7.186, 16.075, 15.704], [13.097, 20.729, 15.781], [12.722, 24.885, 15.814], [5.821, 11.933, 17.813], [8.811, 11.874, 17.733], [8.663, 16.35, 17.761], [8.635, 20.733, 17.735], [8.473, 25.097, 17.753], [11.598, 16.306, 17.734], [11.509, 20.678, 17.734], [11.386, 25.215, 17.833], [7.353, 14.128, 17.744], [10.065, 14.154, 17.786], [10.1, 18.539, 17.831], [10.028, 22.96, 17.828], [9.878, 27.381, 17.762], [7.153, 18.537, 17.759], [12.925, 22.915, 17.748], [12.866, 27.37, 17.774], [11.696, 13.995, 19.84], [8.722, 13.995, 19.84], [8.613, 18.41, 19.84], [8.504, 22.824, 19.84], [8.395, 27.238, 19.84], [11.586, 18.41, 19.84], [11.477, 22.824, 19.84], [11.368, 27.238, 19.84], [7.29, 11.788, 19.84], [10.264, 11.788, 19.84], [10.154, 16.202, 19.84], [10.045, 20.617, 19.84], [9.936, 25.031, 19.84], [7.181, 16.202, 19.84], [13.018, 20.617, 19.84], [12.909, 25.031, 19.84], [5.804, 11.788, 21.937], [8.777, 11.788, 21.937], [8.668, 16.202, 21.937], [8.559, 20.617, 21.937], [8.45, 25.031, 21.937], [11.641, 16.202, 21.937], [11.532, 20.617, 21.937], [11.423, 25.031, 21.937], [7.236, 13.995, 21.937], [10.209, 13.995, 21.937], [10.1, 18.41, 21.937], [9.991, 22.824, 21.937], [9.882, 27.238, 21.937], [7.127, 18.41, 21.937], [12.964, 22.824, 21.937], [12.855, 27.238, 21.937]]}, "run_times": ["search of a film's placings with PET-MAD (154 atoms): 159 s on 16 vCPUs (AMD EPYC).", "r²SCAN+rVV10 relaxation of a slab, 5 runs (64 to 154 atoms): 76 to 740 s each on 16 vCPUs (AMD EPYC, Intel Xeon)."]}